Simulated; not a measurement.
{"formula": "NiPt15Zn4", "space_group": "P4/mmm", "property": "orbital make-up of the electronic states", "method": {"name": "r²SCAN, with Löwdin's projections of the states", "program": "our DFT code", "known_error": "In our tests on 61 crystals, our DFT code and VASP agreed within 0.05 eV on a centre and 1 point on a share nine times in ten, but another choice of orbitals often changes a share by 10 to 60% of itself, and typically moves a centre by 0.1 eV, or by 0.3 for an early metal's d and 0.7 for a metal's p."}, "notes": ["Our DFT code projects the states on free atoms' orbitals, made orthogonal by Löwdin's method, and our own script averages over energy, so counts and shares are approximate.", "A shell's centre is the mean energy of the middle 80% of its filled states, over all its element's atoms, and its marks are the means around their 10% and 90% points. Its count includes its share of the bonds, so a formally empty shell has one too.", "In our tests against measurement (in arXiv:1505.05245 and arXiv:2007.11150), r²SCAN put the d states of Zn and Cd 1.6 to 3.2 eV too high.", "Energies are from the Fermi level, and states are counted down to −12 eV, or −17 for Zn 3d. A shell may have gaps between its marks, so its centre is a mean and needn't be a level. Weight in a distant band can pull a mark far out, and the centre too.", "Densities of states are of both spins, and are converged to about 5%, except beside narrow peaks and in dips. Those at the Fermi level are averaged over about 0.1 eV, so beside a steep edge they take in its tail.", "The rest of the states lies in shells that aren't named, such as most elements' outer s, or in no orbital, as between the atoms. Most metals' empty p shells aren't projected on, so their neighbours' counts and shares take in part of that weight.", "These states are calculated without spin–orbit coupling, which would split Pt 5d.", "The remaining notes are on the crystal's structure and ground state.", "r²SCAN can give a metal moments that are too large, or that the real one lacks, and can choose the wrong order."], "structure": {"cell": {"a": 3.887, "c": 19.424}, "sites": [["Ni", "1a", 0, 0, 0], ["Pt", "1c", 0.5, 0.5, 0], ["Pt", "2e", 0, 0.5, 0.5], ["Pt", "2h", 0.5, 0.5, 0.1981], ["Pt", "2h", 0.5, 0.5, 0.3992], ["Pt", "4i", 0, 0.5, 0.0978], ["Pt", "4i", 0, 0.5, 0.2989], ["Zn", "2g", 0, 0, 0.1992], ["Zn", "2g", 0, 0, 0.3997]], "relaxed_in": "r²SCAN", "starting_structure": "a calculated one from the Alexandria database"}, "values": {"filled_shells": {"Ni 3d": {"electrons_per_atom": 8.7, "centre_eV": -1.97, "lower_mark_eV": -4.1, "upper_mark_eV": -0.5}, "Pt 5d": {"electrons_per_atom": 9.0, "centre_eV": -3.42, "lower_mark_eV": -6.1, "upper_mark_eV": -1.0}, "Zn 3d": {"electrons_per_atom": 10.0, "centre_eV": -7.17, "lower_mark_eV": -7.5, "upper_mark_eV": -5.9}}, "states_at_the_fermi_level_per_eV_per_atom": 0.88, "mean_states_per_eV_per_atom_in_ranges_from_the_fermi_level": {"−1.5 to 0 eV": 1.04, "−0.3 to 0 eV": 0.81, "0 to 0.3 eV": 0.87, "0 to 1.5 eV": 0.42}, "shares_at_the_fermi_level_percent": {"Pt 5d": 74, "Ni 3d": 10, "the rest": 15}, "states_at_the_fermi_level_per_eV_per_atom_of_its_element": {"Ni 3d": 1.85, "Pt 5d": 0.87, "Zn 3d": 0.015}}, "ground_state": {"method": "r²SCAN", "program": "our DFT code", "energy_above_hull_meV_per_atom": 2, "magnetic_order": "antiferromagnetic"}, "notes_on_the_results": {"notes": ["Within 1.5 eV of the Fermi level the density of states, per eV and atom and averaged over about 0.1 eV, is highest (1.67) at the lower end of that range. Within 1.5 eV of the Fermi level it is lowest (0.098) at the upper end of that range."]}, "run_times": {"this_property": ["Our DFT code, r²SCAN single point with density of states (40 atoms, 7×7×7 k-mesh, 12×12×12 k-mesh for the density of states, spin-polarised): 34 min on 16 vCPUs (Intel Xeon)."]}}